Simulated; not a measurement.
{"formula": "Pb2Pd(SeO3)2Cl2", "space_group": "P2_1/c", "property": "elastic stiffness", "method": {"name": "r²SCAN, from the stresses under strains of about 1% with the atoms relaxed, at 0 K", "program": "dft", "known_error": "In our tests of r²SCAN on semiconductors and insulators without moments, the bulk modulus was typically 6% from the measured one (167 crystals), and the shear modulus 4%, mostly too high (57)."}, "notes": ["The constants are the independent ones, in Voigt's notation, with x along a and y in the plane of a and b.", "The first three moduli are a polycrystal's, as Hill's means of Reuss's and Voigt's bounds, and they give the sound speeds and the Debye temperature. The hydrostatic bulk modulus is a single crystal's, in the limit of zero pressure. The minimum conductivity is Cahill's estimate of what vibrations alone would carry in the same solid fully disordered, at high temperature, and isn't the crystal's.", "An elastically stable crystal can still have unstable vibrations.", "The values leave out spin–orbit coupling.", "The remaining notes are on the crystal's structure and ground state.", "In our tests on compounds of Rh, Ir, Pd, Pt or Au with oxygen or a halogen, the gap in r²SCAN was typically 30 to 50% narrower than HSE06's, which may itself be too wide."], "caution": "Some of these results are doubtful; see the notes after them.", "values": {"bulk_modulus_GPa": 35.5, "shear_modulus_GPa": 14.2, "young_modulus_GPa": 37.6, "poisson_ratio": 0.32, "elastically_stable": true, "elastic_constants_GPa": {"C11": 42.3, "C12": 37.1, "C13": 23.5, "C22": 52.9, "C23": 25.4, "C33": 60.0, "C44": 20.2, "C55": 20.5, "C66": 20.6, "C15": 0.3, "C25": 3.3, "C35": -12.8, "C46": 2.3}, "density_g_per_cm3": 5.84, "hydrostatic_bulk_modulus_GPa": 34.7, "bulk_modulus_bounds_GPa": [34.7, 36.4], "shear_modulus_bounds_GPa": [11.5, 16.9], "universal_anisotropy_index": 2.4, "bulk_over_shear_modulus": 2.51, "young_moduli_along_x_y_z_GPa": [15.6, 18.7, 36.5], "linear_compressibilities_along_x_y_z_per_TPa": [15.3, 2.55, 10.9], "longitudinal_sound_speed_km_per_s": 3.05, "transverse_sound_speed_km_per_s": 1.56, "mean_sound_speed_km_per_s": 1.75, "debye_temperature_K": 197, "minimum_lattice_thermal_conductivity_W_per_m_K": 0.49}, "measured": ["Measured on Pb2Pd(SeO3)2Cl2 (monoclinic): density 5.897 g/cm³ (calculated from X-ray cell)."], "structure": {"cell": {"a": 8.354, "b": 5.285, "c": 13.144, "beta": 124.04}, "sites": [["Pb", "4e", 0.3365, 0.0591, 0.8063], ["Pd", "2a", 0, 0, 0], ["Se", "4e", 0.2894, 0.0371, 0.5258], ["Cl", "4e", 0.0593, 0.5844, 0.6903], ["O", "4e", 0.1723, 0.2003, 0.5807], ["O", "4e", 0.4309, 0.2348, 0.0242], ["O", "4e", 0.4391, 0.6152, 0.1621]], "relaxed_in": "r²SCAN", "starting_structure": "a calculated one from the Materials Project"}, "ground_state": {"method": "r²SCAN", "program": "dft", "energy_above_hull_meV_per_atom": 0, "magnetic_order": "none"}, "notes_on_the_results": {"notes": ["The crystal is so anisotropic that its polycrystal's shear modulus, and what follows from that, is only a rough guide."]}, "run_times": {"this_property": ["r²SCAN relaxation in a fixed cell for the elastic constants, 9 runs (26 atoms, 48 k-points): from 16 s (1 step) to 59 s (7 steps) on 16 vCPUs (AMD EPYC), summing to 6.1 min."]}}